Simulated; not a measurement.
{"formula": "C16H11OCl", "space_group": "P1", "property": "orbital make-up of the electronic states", "method": {"name": "r²SCAN+rVV10, with Löwdin's projections of the states", "program": "our DFT code", "known_error": "In our tests on 61 crystals, our DFT code and VASP agreed within 0.05 eV on a centre and 1 point on a share nine times in ten, but another choice of orbitals often changes a share by 10 to 60% of itself, and typically moves a centre by 0.1 eV, or by 0.3 for an early metal's d and 0.7 for a metal's p."}, "notes": ["Our DFT code projects the states on free atoms' orbitals, made orthogonal by Löwdin's method, and our own script averages over energy, so counts and shares are approximate.", "A shell's centre is the mean energy of the middle 80% of its filled states, over all its element's atoms, and its marks are the means around their 10% and 90% points. Its count includes its share of the bonds, so a formally empty shell has one too.", "What a shell has below the lowest energy that is counted, as in the 2s bands of N, O and F, is left out, so its count can be short.", "Energies are from the valence-band top, and states are counted down to −12 eV. A shell may have gaps between its marks, so its centre is a mean and needn't be a level. Weight in a distant band can pull a mark far out, and the centre too.", "The shares of the highest filled and the lowest empty state are means over any states that are degenerate with them. Those within 0.3 eV can differ, since a flatter band nearby can outweigh that state.", "The rest of the states lies in shells that aren't named, such as most elements' outer s, or in no orbital, as between the atoms.", "The remaining notes are on the crystal's structure and ground state.", "In a crystal of molecules, the gap in r²SCAN+rVV10 was typically 35 to 45% narrower than by G₀W₀ in our tests."], "values": {"filled_shells": {"C 2p": {"electrons_per_atom": 2.8, "centre_eV": -4.76, "lower_mark_eV": -9.3, "upper_mark_eV": -1.0}, "H 1s": {"electrons_per_atom": 0.7, "centre_eV": -5.7, "lower_mark_eV": -9.7, "upper_mark_eV": -3.0}, "O 2p": {"electrons_per_atom": 4.6, "centre_eV": -3.1, "lower_mark_eV": -6.5, "upper_mark_eV": -0.4}, "Cl 3p": {"electrons_per_atom": 5.1, "centre_eV": -3.55, "lower_mark_eV": -6.9, "upper_mark_eV": -1.9}}, "shares_within_0.3_eV_of_the_valence_band_top_percent": {"C 2p": 77, "O 2p": 13, "Cl 3p": 6, "H 1s": 3, "the rest": 1}, "shares_within_0.3_eV_of_the_conduction_band_bottom_percent": {"C 2p": 82, "O 2p": 13, "Cl 3p": 1, "H 1s": 1, "the rest": 3}, "shares_of_the_highest_filled_state_percent": {"C 2p": 78, "O 2p": 11, "Cl 3p": 6, "H 1s": 4, "the rest": 1}, "shares_of_the_lowest_empty_state_percent": {"C 2p": 80, "O 2p": 15, "Cl 3p": 1, "H 1s": 1, "the rest": 3}}, "structure": {"cell": {"a": 3.795, "b": 6.417, "c": 12.065, "alpha": 92.06, "beta": 95.59, "gamma": 102.69}, "sites": [["C", "1a", 0, 0, 0], ["C", "1a", -0.0029, 0.9438, 0.474], ["C", "1a", 0.1086, 0.8451, 0.5677], ["C", "1a", 0.1151, 0.1641, 0.4646], ["C", "1a", 0.1417, 0.7421, 0.1727], ["C", "1a", 0.212, 0.0872, 0.0998], ["C", "1a", 0.2837, 0.9613, 0.1863], ["C", "1a", 0.3415, 0.9703, 0.6524], ["C", "1a", 0.3501, 0.2895, 0.5487], ["C", "1a", 0.4621, 0.1899, 0.6422], ["C", "1a", 0.4989, 0.9012, 0.7603], ["C", "1a", 0.7114, 0.2838, 0.7411], ["C", "1a", 0.7339, 0.1049, 0.8151], ["C", "1a", 0.858, 0.7776, 0.99], ["C", "1a", 0.9287, 0.6499, 0.0757], ["C", "1a", 0.9417, 0.1442, 0.914], ["H", "1a", 0.0133, 0.6748, 0.5758], ["H", "1a", 0.0173, 0.2362, 0.3913], ["H", "1a", 0.0866, 0.3105, 0.9316], ["H", "1a", 0.3211, 0.2585, 0.1098], ["H", "1a", 0.285, 0.827, 0.8106], ["H", "1a", 0.4479, 0.0313, 0.2626], ["H", "1a", 0.4438, 0.4608, 0.543], ["H", "1a", 0.6508, 0.7779, 0.745], ["H", "1a", 0.6964, 0.7013, 0.9147], ["H", "1a", 0.8216, 0.4786, 0.0671], ["H", "1a", 0.8128, 0.8485, 0.4075], ["O", "1a", 0.872, 0.4716, 0.7596], ["Cl", "1a", 0.2364, 0.5778, 0.2775]], "relaxed_in": "r²SCAN+rVV10", "starting_structure": "a measured one from the Crystallography Open Database"}, "ground_state": {"method": "r²SCAN+rVV10", "program": "our DFT code", "energy_above_hull_meV_per_atom": 200, "magnetic_order": "none"}, "run_times": {"this_property": ["Our DFT code, r²SCAN+rVV10 single point with density of states (29 atoms, 84 k-points, 675-point k-mesh for the density of states): 89 s on 16 vCPUs (AMD EPYC)."]}}